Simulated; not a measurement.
{"material": "amorphous B₅₃Ca₂₀Si₁₈Al₉ oxide", "family": "silicate glasses and oxynitrides", "design": {"base": "B", "second": "Al", "second_percent": 9, "third": "Si", "third_percent": 18, "fourth": "Ca", "fourth_percent": 20, "nitrogen": 0}, "nominal_atomic_percent": {"Al": 3.61, "B": 21.29, "Ca": 8.03, "O": 59.84, "Si": 7.23}, "method": "One cell of this glass, which learned potentials quenched from the melt and DFT then relaxed. One cell's values scatter about the glass's. Springs kept the hot anions from pairing. So fast a quench leaves more disorder than a real glass has, and the composition may really crystallise or unmix. VASP then calculated the cells in r²SCAN+rVV10 at one k-point, without spin. A cell counts as relaxed if no force is over 0.15 eV/Å. A learned potential proposes how the ions follow a strain or a field, and directions in which it slides are pinned. That can leave one cell's modulus a fifth too high. The moduli are Voigt's averages, an upper bound. Neighbours are counted within 1.32 times the cation's usual distance to its three nearest anions, and their means are over the cations. The mean bond length averages each kind of bond's median. The formation energy is from the elements' crystals and molecules, whose runs had their own cutoff and k-meshes, with no correction. The electrons' responses are plain r²SCAN's. The spectrum is of independent electrons on a finer mesh, with the empty bands raised by HSE06's shift. Tauc's line is fitted where α is 30,000 to 200,000 per cm, and no gap is given where it ends well below the cells' lowest transitions. The index is at 633 nm, from ε∞ in a finite field, with that spectrum's dispersion.", "check_against_measurements": {"summary": "Against measurements on dense films and bulk glasses of oxides and oxynitrides, this method's mean error, and its root-mean-square error in a change, were: density 1% low and 5% (45 cases); Young's modulus 18% low and 21% (29 cases); index 1% high and 3% (34 cases); dielectric constant κ 3% low and 37% (76 cases); Tauc gap 13% low and 23% (31 cases, and 1 with no value). Over amorphous materials of all sorts, they were 1% high and 2% for 50 bond lengths, and 1% high and 13% for 53 coordination numbers. No formation energy or thermal conductivity was compared.", "properties": {"density": {"bar": "met", "least_change_taken_as_resolved": "12%"}, "Young's modulus": {"bar": "missed, with an error in a change of 21% (23% among films), against a bar of 11% and 64% for predicting no change", "least_change_taken_as_resolved": "26%"}, "refractive index": {"bar": "missed, with an error in a change of 4.1% among films, against a bar of 3.5% and 19% for predicting no change", "least_change_taken_as_resolved": "7%"}, "dielectric constant κ": {"bar": "missed, with an error in a change of 37% (45% among films), against a bar of 15% and 90% for predicting no change", "least_change_taken_as_resolved": "57%"}, "Tauc gap": {"bar": "missed, with an error in a change of 23%, against a bar of 9% and 39% for predicting no change", "least_change_taken_as_resolved": "26%"}, "mean bond length": {"bar": "missed, with an error in a change of 2.7% among films, against a bar of 2% and 22% for predicting no change", "least_change_taken_as_resolved": "4%"}, "mean coordination number": {"bar": "missed, with an error in a change of 13% (15% among films), against a bar of 10% and 69% for predicting no change", "least_change_taken_as_resolved": "17%"}}}, "atoms_in_the_cell": {"Al": 4, "B": 22, "Ca": 8, "O": 61, "Si": 7}, "density_g_per_cm3": 2.476, "youngs_modulus_gpa": 49.382, "mean_coordination": 4.171, "mean_bond_length_angstrom": 1.814, "formation_energy_ev_per_atom": -2.87, "static_dielectric_constant": 6.146, "refractive_index": 1.575, "tauc_gap_ev": 6.994, "bulk_modulus_gpa": 39.539, "shear_modulus_gpa": 19.113, "electronic_dielectric_constant": 2.449, "hse06_gap_between_levels_at_gamma_ev": 5.928, "failures": [], "structure_from_the_learned_potential": {"cubic_cell_side_angstrom": 10.748, "positions_angstrom": {"Al": [[2.596, 8.466, 0.186], [7.195, 10.349, 10.498], [0.827, 5.17, 0.502], [7.306, 5.994, 4.354]], "B": [[9.215, 6.549, 10.746], [1.466, 10.183, 4.827], [6.848, 2.398, 3.041], [10.14, 9.955, 7.965], [3.347, 8.461, 5.415], [10.553, 1.969, 1.025], [2.311, 3.783, 5.52], [9.326, 8.866, 1.171], [0.678, 8.598, 2.3], [9.396, 1.583, 7.119], [10.6, 8.668, 5.892], [0.262, 6.887, 4.242], [7.162, 4.682, 1.881], [8.37, 7.459, 6.345], [4.715, 7.741, 1.568], [2.725, 1.238, 5.298], [7.931, 8.726, 8.447], [1.769, 6.828, 9.478], [10.445, 4.645, 3.225], [0.593, 0.968, 2.991], [6.896, 5.91, 10.332], [9.331, 2.332, 3.106]], "Ca": [[4.944, 8.076, 8.648], [6.562, 1.337, 7.817], [8.187, 3.013, 10.376], [2.179, 6.291, 6.697], [3.434, 10.635, 2.298], [9.74, 4.212, 6.049], [8.632, 10.704, 4.903], [2.349, 10.066, 7.962]], "O": [[4.042, 7.44, 4.738], [1.589, 0.262, 3.569], [6.823, 3.366, 2.09], [5.66, 1.875, 3.478], [10.215, 1.303, 3.653], [7.745, 1.026, 9.699], [8.002, 1.867, 3.496], [3.463, 8.438, 6.758], [2.45, 2.523, 5.015], [9.422, 0.206, 7.097], [5.805, 5.937, 9.474], [0.51, 7.369, 5.511], [8.209, 9.544, 0.927], [6.634, 7.608, 4.226], [1.869, 8.904, 1.728], [3.86, 1.92, 10.671], [3.933, 0.698, 4.881], [9.715, 7.622, 0.667], [4.543, 0.176, 8.61], [10.28, 2.342, 7.903], [9.89, 5.385, 10.614], [9.427, 2.398, 1.648], [1.844, 0.397, 5.93], [6.847, 9.157, 9.166], [7.754, 5.527, 2.719], [6.908, 4.931, 0.534], [2.519, 9.196, 4.639], [6.05, 4.837, 4.686], [4.821, 8.818, 2.517], [5.008, 6.597, 2.288], [0.43, 4.682, 2.133], [5.204, 5.121, 7.17], [8.532, 2.251, 6.362], [9.122, 8.451, 5.764], [9.662, 3.608, 3.714], [0.312, 0.003, 8.873], [9.155, 9.223, 8.716], [1.343, 5.918, 8.642], [3.915, 3.987, 9.069], [0.258, 9.063, 7.213], [1.676, 6.724, 0.134], [3.456, 4.603, 5.435], [4.294, 7.86, 0.319], [5.564, 10.729, 0.388], [6.458, 0.363, 5.64], [5.263, 2.687, 6.009], [0.839, 1.375, 1.688], [7.952, 6.712, 10.145], [10.291, 9.368, 2.043], [2.434, 8.04, 9.184], [1.218, 4.306, 6.031], [7.63, 7.766, 7.469], [1.936, 3.89, 0.062], [8.297, 6.177, 5.819], [0.151, 9.692, 4.925], [10.52, 2.146, 10.421], [10.449, 5.641, 4.203], [6.563, 3.456, 8.791], [3.036, 10.214, 10.645], [1.981, 2.064, 8.908], [0.582, 7.498, 3.096]], "Si": [[4.311, 0.39, 10.194], [5.176, 7.598, 3.619], [0.434, 1.603, 9.041], [5.032, 4.303, 5.768], [5.4, 4.515, 8.677], [5.416, 1.362, 5.012], [2.91, 3.021, 9.917]]}}, "structure_relaxed_by_dft": {"cubic_cell_side_angstrom": 10.723, "positions_angstrom": {"Al": [[2.6, 8.438, 0.174], [7.17, 10.337, 10.504], [0.816, 5.155, 0.51], [7.315, 5.97, 4.336]], "B": [[9.195, 6.55, 10.716], [1.458, 10.153, 4.817], [6.817, 2.381, 3.019], [10.115, 9.924, 7.973], [3.352, 8.443, 5.404], [10.526, 1.978, 1.02], [2.291, 3.779, 5.486], [9.314, 8.863, 1.179], [0.701, 8.581, 2.3], [9.363, 1.568, 7.099], [10.578, 8.64, 5.895], [0.268, 6.869, 4.244], [7.148, 4.671, 1.866], [8.337, 7.435, 6.347], [4.726, 7.726, 1.553], [2.699, 1.236, 5.284], [7.909, 8.701, 8.457], [1.753, 6.797, 9.451], [10.402, 4.629, 3.222], [0.591, 0.957, 2.981], [6.878, 5.91, 10.295], [9.295, 2.319, 3.11]], "Ca": [[4.958, 8.07, 8.581], [6.56, 1.326, 7.794], [8.146, 3.002, 10.379], [2.201, 6.272, 6.698], [3.444, 10.62, 2.285], [9.715, 4.196, 6.059], [8.617, 10.672, 4.904], [2.342, 10.04, 7.956]], "O": [[4.051, 7.424, 4.724], [1.589, 0.25, 3.557], [6.801, 3.353, 2.07], [5.626, 1.857, 3.456], [10.189, 1.291, 3.648], [7.714, 1.032, 9.692], [7.967, 1.847, 3.488], [3.478, 8.426, 6.747], [2.419, 2.516, 4.983], [9.374, 0.191, 7.107], [5.788, 5.937, 9.432], [0.519, 7.341, 5.521], [8.185, 9.538, 0.951], [6.651, 7.591, 4.215], [1.894, 8.879, 1.723], [3.858, 1.928, 10.649], [3.908, 0.693, 4.867], [9.699, 7.619, 0.668], [4.551, 0.19, 8.585], [10.26, 2.335, 7.865], [9.859, 5.376, 10.591], [9.393, 2.388, 1.646], [1.825, 0.397, 5.932], [6.828, 9.149, 9.175], [7.762, 5.507, 2.704], [6.885, 4.933, 0.522], [2.513, 9.167, 4.634], [6.041, 4.823, 4.644], [4.837, 8.807, 2.515], [5.018, 6.579, 2.279], [0.412, 4.653, 2.128], [5.193, 5.119, 7.129], [8.498, 2.231, 6.336], [9.099, 8.424, 5.771], [9.617, 3.594, 3.722], [0.31, 0.013, 8.87], [9.143, 9.179, 8.728], [1.315, 5.884, 8.62], [3.912, 3.982, 9.026], [0.266, 9.045, 7.214], [1.661, 6.712, 0.138], [3.445, 4.59, 5.394], [4.305, 7.853, 0.305], [5.539, 10.713, 0.412], [6.433, 0.338, 5.626], [5.247, 2.68, 5.986], [0.84, 1.379, 1.679], [7.933, 6.717, 10.114], [10.29, 9.358, 2.042], [2.445, 7.997, 9.145], [1.209, 4.312, 6.017], [7.581, 7.759, 7.463], [1.947, 3.898, 0.073], [8.272, 6.151, 5.826], [0.143, 9.663, 4.919], [10.496, 2.171, 10.39], [10.404, 5.634, 4.192], [6.568, 3.462, 8.758], [3.022, 10.193, 10.595], [1.984, 2.076, 8.881], [0.595, 7.494, 3.109]], "Si": [[4.304, 0.399, 10.167], [5.189, 7.582, 3.609], [0.437, 1.616, 9.018], [5.019, 4.296, 5.728], [5.395, 4.515, 8.636], [5.394, 1.345, 4.997], [2.913, 3.03, 9.895]]}}, "run_times": ["melt and quench on the learned potential PET-MAD-S 1.6 (with VASP's single points, to correct its pressure), 6 runs (97 to 102 atoms): 7,643 to 9,325 s each on 4 vCPUs (AMD EPYC).", "r²SCAN+rVV10 relaxation in VASP, 6 runs (97 to 102 atoms): 297 to 2,097 s each on 16 vCPUs (AMD EPYC, Intel Xeon).", "r²SCAN response to a field in VASP, 4 runs (97 to 102 atoms): 864 to 1,399 s each on 16 vCPUs (AMD EPYC, Intel Xeon).", "r²SCAN+rVV10 force constants in VASP, 4 runs (97 to 102 atoms): 444 to 633 s each on 16 vCPUs (AMD EPYC, Intel Xeon).", "r²SCAN+rVV10 elastic constants in VASP, 6 runs (97 to 102 atoms): 593 to 1,195 s each on 16 vCPUs (AMD EPYC, Intel Xeon).", "HSE06 levels in VASP, 4 runs (97 to 102 atoms): 89 to 189 s each on 16 vCPUs (AMD EPYC, Intel Xeon).", "r²SCAN optical spectrum in VASP, 4 runs (97 to 102 atoms): 472 to 707 s each on 16 vCPUs (AMD EPYC)."]}